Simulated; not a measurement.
{"formula": "Sn3S4", "space_group": "R-3m", "property": "band gap", "method": {"name": "HSE06, without phonons or spin–orbit coupling, but for the values that name the coupling", "program": "dft", "known_error": "In our tests HSE06 closed several narrow gaps, of up to 0.3 eV, and an optical one of 0.75 eV. A zero can also be false where the real crystal has a lower symmetry."}, "notes": ["The calculation keeps the crystal's symmetry, so it could miss a gap that needs orbitals or charges to order, or atoms to pair."], "values": {"band_gap_eV": 0.0, "band_gap_with_spin_orbit_eV": 0.0}, "structure": {"cell": {"a": 3.913, "c": 37.184}, "sites": [["Sn", "3a", 0, 0, 0], ["Sn", "6c", 0, 0, 0.2407], ["S", "6c", 0, 0, 0.1283], ["S", "6c", 0, 0, 0.3748]], "relaxed_in": "r²SCAN+rVV10", "starting_structure": "a calculated one from the Alexandria database"}, "ground_state": {"method": "r²SCAN+rVV10", "program": "dft", "energy_above_hull_meV_per_atom": 97, "band_gap_eV": 0.0, "band_gap_with_spin_orbit_eV": 0.0, "magnetic_order": "none"}, "notes_on_the_results": {"notes": ["When HSE06 is made self-consistent with spin–orbit coupling, there is still no gap."]}, "run_times": {"this_property": ["HSE06 single point with band energies (7 atoms, 98 k-points, bands at 6 k-points): 68 s on 16 vCPUs (AMD EPYC).", "r²SCAN+SOC single point with band energies (7 atoms, 196 k-points, with a search for the band edges over many further k-points): 18 s on 16 vCPUs (AMD EPYC).", "HSE06+SOC single point with band energies (7 atoms, 98 k-points, bands at 3 k-points): 3.9 min on 16 vCPUs (AMD EPYC).", "r²SCAN single point, 2 runs (7 atoms): 5 s (100 k-points) and 9 s (675 k-points) on 4 vCPUs (AMD EPYC).", "r²SCAN single point with band energies (7 atoms, 338 k-points, bands at 160 k-points): 6 s on 16 vCPUs (AMD EPYC).", "Together these used 88 vCPU-minutes."]}}